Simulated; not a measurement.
{"formula": "CuMg2(PO4)2", "space_group": "P-1", "property": "band gap and magnetic moments under pressure", "method": {"name": "r²SCAN, from cells of slightly less and more volume with the shape and atoms relaxed, at 0 K", "program": "dft", "known_error": "In our tests of r²SCAN on nine mostly stiff crystals without moments, the gap's dE/d ln V was on average 1.0 eV from the measured one and its dE/dP 7 meV per GPa, though a soft crystal's error per GPa can be many times that, and those tests say nothing of a magnet's slopes."}, "notes": ["The remaining notes are on the crystal's structure and ground state.", "r²SCAN can choose the wrong magnetic order, or give one to a crystal that really has none."], "caution": "The crystal's structure or ground state is in some doubt; see the notes after the results.", "structure": {"cell": {"a": 4.836, "b": 5.248, "c": 6.42, "alpha": 71.35, "beta": 86.95, "gamma": 68.59}, "sites": [["Cu", "1a", 0, 0, 0], ["Mg", "2i", 0.2849, 0.2459, 0.3082], ["P", "2i", 0.3604, 0.3538, 0.7745], ["O", "2i", 0.1491, 0.6606, 0.6621], ["O", "2i", 0.2377, 0.2232, -0.0041], ["O", "2i", 0.3312, 0.6402, 0.1724], ["O", "2i", 0.399, 0.1586, 0.6316]], "relaxed_in": "r²SCAN", "starting_structure": "a calculated one from the Open Quantum Materials Database"}, "values": {"gap_slope_with_pressure_meV_per_GPa": 13.1, "gap_slope_with_log_volume_eV": -1.13, "least_direct_gap_slope_with_log_volume_eV": -2.4, "log_moment_slope_with_log_volume": 0.04, "hydrostatic_bulk_modulus_GPa": 86.7}, "ground_state": {"method": "r²SCAN", "program": "dft", "energy_above_hull_meV_per_atom": 0, "band_gap_eV": 1.88, "magnetic_order": "ferromagnetic", "kind_of_order_is_decided_in_this_method": false}, "notes_on_the_results": {"notes": ["With 2% less and more volume (steps of 0.02 in ln V), and the shape and atoms relaxed, in the same magnetic order, the pressure changes by +1.79 and −1.68 GPa, which is a bulk modulus of 86.7 GPa. Each 1% of volume changes a by 0.21%, b by 0.44% and c by 0.27%, and the angles too.", "The r²SCAN gap changes by +21 meV when squeezed and by −24 meV when stretched, so dE/d ln V is −1.13 eV and dE/dP is 13.1 meV per GPa.", "The least direct gap changes by +46 meV when squeezed and by −50 meV when stretched, so its dE/d ln V is −2.40 eV and its dE/dP is 27.6 meV per GPa.", "The integral of the spin density's size, which is 0.09 μB per atom, changes by −0.08% when squeezed and by +0.08% when stretched, so d ln m/d ln V is 0.04. The net moment doesn't change.", "The remaining notes are on the crystal's structure and ground state.", "The magnetic order is undecided, since the lowest states are too close to rank with confidence.", "The gap depends on the order: in r²SCAN and on the same k-points, another state, with opposed spins and no net moment, has a gap that is 0.07 eV wider.", "Without a U, the gap in r²SCAN of a compound with moments on an open d shell can be several times too narrow."]}, "run_times": {"this_property": ["r²SCAN relaxation in a fixed cell, 11 runs (13 atoms, 280 k-points, spin-polarised): from 21 s (1 step) to 55 s (5 steps) on 16 vCPUs (AMD EPYC), summing to 6.7 min.", "r²SCAN single point with band energies, 3 runs (13 atoms, 280 k-points, bands at 110 k-points, spin-polarised): 19 to 24 s each on 16 vCPUs (AMD EPYC), summing to 63 s.", "Together these used 2.1 vCPU-hours."]}}